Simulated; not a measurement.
{"formula": "Ni3Zn2Si", "space_group": "Cmmm", "property": "orbital make-up of the electronic states", "method": {"name": "r²SCAN, with Löwdin's projections of the states", "program": "our DFT code", "known_error": "In our tests on 61 crystals, our DFT code and VASP agreed within 0.05 eV on a centre and 1 point on a share nine times in ten, but another choice of orbitals often changes a share by 10 to 60% of itself, and typically moves a centre by 0.1 eV, or by 0.3 for an early metal's d and 0.7 for a metal's p."}, "notes": ["Our DFT code projects the states on free atoms' orbitals, made orthogonal by Löwdin's method, and our own script averages over energy, so counts and shares are approximate.", "A shell's centre is the mean energy of the middle 80% of its filled states, over all its element's atoms, and its marks are the means around their 10% and 90% points. Its count includes its share of the bonds, so a formally empty shell has one too.", "In our tests against measurement (in arXiv:1505.05245 and arXiv:2007.11150), r²SCAN put the d states of Zn and Cd 1.6 to 3.2 eV too high.", "Energies are from the Fermi level, and states are counted down to −12 eV, or −17 for Zn 3d and Si 3p. A shell may have gaps between its marks, so its centre is a mean and needn't be a level. Weight in a distant band can pull a mark far out, and the centre too.", "Densities of states are of both spins, and are converged to about 5%, except beside narrow peaks and in dips. Those at the Fermi level are averaged over about 0.1 eV, so beside a steep edge they take in its tail.", "The rest of the states lies in shells that aren't named, such as most elements' outer s, or in no orbital, as between the atoms. Most metals' empty p shells aren't projected on, so their neighbours' counts and shares take in part of that weight."], "structure": {"cell": {"a": 3.906, "b": 11.752, "c": 5.935}, "sites": [["Ni", "4k", 0, 0, 0.2605], ["Ni", "8n", 0, 0.3259, 0.2763], ["Zn", "2b", 0.5, 0, 0], ["Zn", "2c", 0.5, 0, 0.5], ["Zn", "4i", 0, 0.1665, 0], ["Si", "4j", 0, 0.1604, 0.5]], "relaxed_in": "r²SCAN", "starting_structure": "a calculated one from the Alexandria database"}, "values": {"filled_shells": {"Ni 3d": {"electrons_per_atom": 9.0, "centre_eV": -2.23, "lower_mark_eV": -4.2, "upper_mark_eV": -1.0}, "Zn 3d": {"electrons_per_atom": 10.0, "centre_eV": -7.63, "lower_mark_eV": -8.1, "upper_mark_eV": -6.9}, "Si 3p": {"electrons_per_atom": 3.3, "centre_eV": -5.19, "lower_mark_eV": -8.8, "upper_mark_eV": -1.5}}, "states_at_the_fermi_level_per_eV_per_atom": 0.45, "mean_states_per_eV_per_atom_in_ranges_from_the_fermi_level": {"−1.5 to 0 eV": 0.76, "−0.3 to 0 eV": 0.56, "0 to 0.3 eV": 0.4, "0 to 1.5 eV": 0.29}, "shares_at_the_fermi_level_percent": {"Ni 3d": 59, "Si 3p": 11, "Zn 3d": 1, "the rest": 29}, "states_at_the_fermi_level_per_eV_per_atom_of_its_element": {"Ni 3d": 0.53, "Zn 3d": 0.01, "Si 3p": 0.29}}, "ground_state": {"method": "r²SCAN", "program": "our DFT code", "energy_above_hull_meV_per_atom": 18, "magnetic_order": "none"}, "notes_on_the_results": {"notes": ["Within 1.5 eV of the Fermi level the density of states, per eV and atom and averaged over about 0.1 eV, is highest (2.50) at the lower end of that range. Within 1.5 eV of the Fermi level it is lowest (0.19) at the upper end of that range."]}, "run_times": {"this_property": ["Our DFT code, r²SCAN single point with density of states (12 atoms, 600 k-points, 3,564-point k-mesh for the density of states): 47 s on 16 vCPUs (AMD EPYC)."]}}